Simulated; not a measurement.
{"formula": "Rh2GeSi", "space_group": "Pmn2_1", "property": "orbital make-up of the electronic states", "method": {"name": "r²SCAN, with Löwdin's projections of the states", "program": "our DFT code", "known_error": "In our tests on 61 crystals, our DFT code and VASP agreed within 0.05 eV on a centre and 1 point on a share nine times in ten, but another choice of orbitals often changes a share by 10 to 60% of itself, and typically moves a centre by 0.1 eV, or by 0.3 for an early metal's d and 0.7 for a metal's p."}, "notes": ["Our DFT code projects the states on free atoms' orbitals, made orthogonal by Löwdin's method, and our own script averages over energy, so counts and shares are approximate.", "A shell's centre is the mean energy of the middle 80% of its filled states, over all its element's atoms, and its marks are the means around their 10% and 90% points. Its count includes its share of the bonds, so a formally empty shell has one too.", "Energies are from the Fermi level, and states are counted down to −12 eV, or −17 for Ge 4s, Ge 4p and Si 3p. A shell may have gaps between its marks, so its centre is a mean and needn't be a level. Weight in a distant band can pull a mark far out, and the centre too.", "Densities of states are of both spins, and are converged to about 5%, except beside narrow peaks and in dips. Those at the Fermi level are averaged over about 0.1 eV, so beside a steep edge they take in its tail.", "The rest of the states lies in shells that aren't named, such as most elements' outer s, or in no orbital, as between the atoms. Most metals' empty p shells aren't projected on, so their neighbours' counts and shares take in part of that weight."], "values": {"filled_shells": {"Rh 4d": {"electrons_per_atom": 8.4, "centre_eV": -3.04, "lower_mark_eV": -5.6, "upper_mark_eV": -1.1}, "Ge 4s": {"electrons_per_atom": 1.4, "centre_eV": -9.18, "lower_mark_eV": -11.4, "upper_mark_eV": -3.6}, "Ge 4p": {"electrons_per_atom": 2.6, "centre_eV": -4.04, "lower_mark_eV": -7.8, "upper_mark_eV": -1.0}, "Si 3p": {"electrons_per_atom": 2.6, "centre_eV": -4.09, "lower_mark_eV": -7.8, "upper_mark_eV": -1.1}}, "states_at_the_fermi_level_per_eV_per_atom": 0.38, "mean_states_per_eV_per_atom_in_ranges_from_the_fermi_level": {"−1.5 to 0 eV": 0.65, "−0.3 to 0 eV": 0.49, "0 to 0.3 eV": 0.27, "0 to 1.5 eV": 0.27}, "shares_at_the_fermi_level_percent": {"Rh 4d": 65, "Ge 4p": 13, "Si 3p": 12, "Ge 4s": 2, "the rest": 8}, "states_at_the_fermi_level_per_eV_per_atom_of_its_element": {"Rh 4d": 0.5, "Ge 4s": 0.035, "Ge 4p": 0.2, "Si 3p": 0.18}}, "structure": {"cell": {"a": 3.174, "b": 5.627, "c": 6.421}, "sites": [["Rh", "2a", 0, 0.24, 0], ["Rh", "2a", 0, 0.7543, 0.0956], ["Ge", "2a", 0, 0.5634, 0.7407], ["Si", "2a", 0, 0.0608, 0.3603]], "relaxed_in": "r²SCAN", "starting_structure": "a calculated one from the Open Quantum Materials Database"}, "ground_state": {"method": "r²SCAN", "program": "our DFT code", "energy_above_hull_meV_per_atom": 14, "magnetic_order": "none"}, "notes_on_the_results": {"notes": ["Within 1.5 eV of the Fermi level the density of states, per eV and atom and averaged over about 0.1 eV, is highest (1.23) at −1.40 eV. Within 1.5 eV of the Fermi level it is lowest (0.23) at +0.20 eV.", "The remaining notes are on the crystal's structure and ground state.", "The crystal lies 14 meV per atom above another structure of this formula, one from OQMD in space group P2_1/c."]}, "run_times": {"this_property": ["Our DFT code, r²SCAN single point with density of states (8 atoms, 462 k-points, 2,520-point k-mesh for the density of states): 25 s on 16 vCPUs (AMD EPYC)."]}}